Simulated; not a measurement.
{"formula": "Ti2VO6", "space_group": "P4_2/mnm", "property": "relaxed structure and formation energy", "method": {"name": "r²SCAN+U (U = 1.4 eV on Ti and 1 eV on V)", "program": "dft", "known_error": "On oxides and halides with a U in our tests, it missed measured formation enthalpies by 0.03 eV per atom and volumes by 1% on average. Its competing phases and elements may have used any of our builds. Put on one zero, their energies agreed within 0.13 meV per atom in nine of ten, but about one magnetic run in fifty ended in another state."}, "notes": ["A learned potential took the relaxation's first steps, and DFT finished it. No distortion of lower symmetry was looked for, except any that an order of spins or orbitals brings, so the crystal may be unstable against one.", "The hull is built from a list of measured and predicted phases of these elements, in the same method. Most of those were relaxed by a learned potential and then loosely by DFT, which in a few left the potential's cell as it was.", "The energies of the metals with a U, and of O₂, F₂ and Cl₂, each have a shift that is fitted to measured formation enthalpies.", "A label such as O1 counts that element's sites, in the structure's order.", "The formation energy is relative to Ti's fitted energy, V's fitted energy and O₂'s fitted energy.", "Our list of phases has no other structure of this formula, so none was compared.", "Its gap is called direct or indirect in the zone of the magnetic cell, which is twice as large as the crystal's primitive cell and folds its bands.", "In our tests on six oxides and oxyhalides of Ti or V with one d electron, the gap in r²SCAN with a U was 0.1 to 0.7 eV too narrow in three, but about 0.8 too wide in the three whose measured gaps are only 0.1 to 0.2 eV.", "r²SCAN+U can choose the wrong magnetic order, or give one to a crystal that really has none.", "A U can give moments to a compound with one d electron that really has none, as it does the metal SrVO₃, and VO₂, whose ions really pair."], "caution": "Some of these results are doubtful; see the notes after them.", "values": {"formation_energy_eV_per_atom": -3.002, "energy_above_hull_meV_per_atom": 21, "band_gap_eV": 1.29, "gap_is_direct": false, "least_direct_gap_eV": 1.33, "density_g_per_cm3": 4.37, "volume_Å3_per_atom": 10.24, "magnetic_order": "antiferromagnetic", "kind_of_order_is_decided_in_this_method": true, "net_moment_μB_per_formula_unit": 0.0, "dimensions_of_bonding": 3, "is_polar": false, "nearest_neighbours_Å": {"V–O": 1.91, "Ti–O": 1.93}, "neighbours": {"Ti": "6 O (2 at 1.93, 2 at 1.96 and 2 at 1.99 Å) [TiO₆ octahedron, angles 82 to 98°]", "V": "6 O (2 at 1.91 and 4 at 1.95 Å) [VO₆ octahedron, angles 81 to 99°]", "O1": "1 V at 1.91 Å and 2 Ti at 1.99 Å", "O2": "2 Ti at 1.93 and 1.96 Å and 1 V at 1.95 Å"}, "shortest_distances_of_other_pairs_Å": {"Ti–V": 2.95, "Ti–Ti": 3.01}, "lowest_mixture_of_other_formulas": [{"formula": "TiO2", "space_group": "I4_1/amd", "share_of_atoms": 0.667, "formation_energy_eV_per_atom": -3.301, "structure_is_from": "the Materials Project"}, {"formula": "VO2", "space_group": "P2_1/c", "share_of_atoms": 0.333, "formation_energy_eV_per_atom": -2.465, "structure_is_from": "our own calculations"}], "energy_above_that_mixture_meV_per_atom": 21}, "structure": {"cell": {"a": 4.549, "c": 8.904}, "sites": [["Ti", "4e", 0, 0, 0.3308], ["V", "2a", 0, 0, 0], ["O", "4f", 0.2968, 0.2968, 0], ["O", "8j", 0.3043, 0.3043, 0.3332]], "relaxed_in": "r²SCAN+U (U = 1.4 eV on Ti and 1 eV on V)", "before_relaxation": {"source": "a calculated one from the Alexandria database", "space_group": "P4_2/mnm", "cell": {"a": 4.611, "c": 8.953}, "sites": [["Ti", "4e", 0, 0, 0.3309], ["V", "2a", 0, 0, 0], ["O", "4f", 0.2986, 0.2986, 0], ["O", "8j", 0.3041, 0.3041, 0.3319]]}}, "notes_on_the_results": {"notes": ["Through its 6 O, Ti shares edges with 1 Ti and 1 V, and corners with 4 Ti (Ti–O–Ti 130°) and 4 V. Through its 6 O, V shares edges with 2 Ti, and corners with 8 Ti.", "The TiO₂ in the mixture lies 8 meV per atom below its usual form, which is in space group P4_2/mnm (COD 9001681).", "The relaxed crystal is itself among the listed phases, one from Alexandria.", "Occupations of the d shells' natural orbitals, out of 1 for each spin, with U = 1.4 eV on Ti and 1 eV on V: Ti, 0.30 × 2, 0.17, 0.16, 0.13 in both spins; V, majority 0.98, 0.35, 0.30, 0.22, 0.21 and minority 0.30 × 2, 0.18, 0.17, 0.10.", "The electrons with a U may settle in several states, and this is the lowest that a search found in this cell."]}, "run_times": {"relaxation_and_ground_state": ["The learned potential PET-OMat, first guess at the structure, which DFT may not use (18 atoms): 8 s on 4 vCPUs (Intel Xeon).", "r²SCAN+U single point, 12 runs: from 7 s (18 atoms, 75 k-points, light settings) to 2.8 min (36 atoms, 96 k-points, spin-polarised) on 4 vCPUs, summing to 5.9 min.", "r²SCAN+U single point, 2 runs (spin-polarised): 10 s (36 atoms, 32 k-points, light settings) and 11 s (18 atoms, 192 k-points) on 16 vCPUs (AMD EPYC).", "r²SCAN+U search for the lowest filling of the orbitals, 2 runs (spin-polarised, light settings): 21 s (36 atoms, 8 k-points) and 34 s (18 atoms, 18 k-points) on 4 vCPUs (AMD EPYC 9R45).", "r²SCAN+U relaxation (18 atoms, 75 k-points, spin-polarised, 6 steps): 39 s on 4 vCPUs (AMD EPYC 7R43).", "r²SCAN+U single point with band energies, 3 runs (36 atoms, 96 k-points, spin-polarised): from 2.0 min (bands at 8 k-points) to 4.6 min (bands at 54 k-points) on 4 vCPUs (Intel Xeon), summing to 10 min.", "Together these used 78 vCPU-minutes."]}}